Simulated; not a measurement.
{"formula": "Cd2Sn2SbAs3", "space_group": "C2", "property": "lattice thermal conductivity", "of": {"temperature_K": 300}, "method": {"name": "the phonons' Boltzmann equation with three-phonon, four-phonon and isotope scattering but none by electrons, and wave-like tunnelling between branches, on forces from r²SCAN+rVV10", "program": "The DFT code, phono3py 4.13 and FourPhonon 1.3, with our own scripts for the force constants", "known_error": "In our test of r²SCAN near 300 K on 44 crystals that are bonded in three dimensions, it lay typically 13% above single crystals' measured values and 50% above polycrystals', and one in ten was off by a factor of 2. None of those was a metal or a magnet, or held hydrogen."}, "notes": ["Sb and As are ordered here on sites with like surroundings, over which a real sample may mix them at random. The conductivity is the ordered model's. Scattering by disorder is left out, so the disordered alloy's may be several times lower, above all where it mixes unlike masses.", "The conductivity is a mean over directions, for the perfect lattice as it is at 0 K, whether or not that survives to this temperature.", "The force constants were fitted to the forces in 178 randomly displaced supercells, without the long-range forces of Born charges, which need a gap.", "The strongest bonds set the cubic forces' share, which says little of a loosely held atom.", "The carriers' medians are weighted by the heat that each mode carries, and that of the free path needn't be the product of the other two. These medians follow whichever modes still carry the heat, so more scattering can raise them.", "Branches are counted from the lowest at each wavevector.", "The phonons' mesh has 1,210 wavevectors, and a listed mode's share of the heat is that of all its equivalent wavevectors together. The modes nearest Γ also stand for the longer waves that the mesh misses, so their shares, and those of the lowest frequencies, depend on the mesh. The four-phonon rates are sampled at random, so the lifetime and share of a mode that is scattered mostly that way can be far off.", "Tunnelling between branches is in the conductivity, and is left out of the shares of the heat and of the medians.", "The grains' walls are taken to scatter every phonon. The values by axis within one grain have the bulk crystal's tunnelling.", "An element's sites are numbered in the order in which the structure lists them.", "The heat capacity and the diffusivity too are the vibrations' alone.", "The supercells' electrons are smeared by 0.2 eV, which weakens any anomaly that comes from the Fermi surface.", "Wavevectors q are in the reciprocal axes of the conventional cell.", "The values leave out spin–orbit coupling."], "caution": "The crystal's structure or ground state is in some doubt; see the notes after the results.", "values": {"conductivity_W_per_m_K": 5.4, "conductivity_by_axis_W_per_m_K": {"a": 5.4, "b": 5.2, "c": 5.7}, "isotopically_pure_conductivity_W_per_m_K": 5.5, "conductivity_in_100_nm_grains_W_per_m_K": 2.4, "conductivity_by_axis_within_one_100_nm_grain_W_per_m_K": {"a": 2.3, "b": 2.4, "c": 2.6}, "frequency_below_which_heat_is_carried_in_100_nm_grains_cm-1": {"50%": 42, "90%": 104}, "percent_of_heat_by_the_lowest_three_branches_in_100_nm_grains": 50, "lattice_thermal_diffusivity_mm2_per_s": 4.0, "isochoric_heat_capacity_MJ_per_m3_K": 1.35, "heat_carriers": {"median_free_path_nm": 190, "median_speed_km_per_s": 2.0, "median_lifetime_ps": 78, "percent_of_heat_capacity_that_carries_half_the_heat": 0.51}, "frequency_below_which_heat_is_carried_cm-1": {"50%": 27, "90%": 76}, "percent_of_heat_by_frequency_cm-1": {"0 to 20": 31, "20 to 40": 42, "40 to 60": 12, "60 to 80": 5, "80 to 100": 4, "100 to 120": 4, "over 120": 2}, "percent_of_heat_by_branch": {"1": 28, "2": 28, "3": 20, "4": 2, "5": 3, "6": 4, "7 to 24": 16}, "modes_that_carry_the_most_heat": [{"branch": 3, "at": "q = (0, 0, 1/11)", "equivalent_wavevectors": 2, "frequency_cm-1": 21, "speed_km_per_s": 3.8, "lifetime_ps": 200, "percent_of_heat": 3.0}, {"branch": 3, "at": "q = (0, 1/11, 0)", "equivalent_wavevectors": 2, "frequency_cm-1": 17, "speed_km_per_s": 3.5, "lifetime_ps": 210, "percent_of_heat": 2.6}, {"branch": 3, "at": "q = (1/5, 0, −1/11)", "equivalent_wavevectors": 2, "frequency_cm-1": 22, "speed_km_per_s": 3.8, "lifetime_ps": 170, "percent_of_heat": 2.5}, {"branch": 3, "at": "q = (1/5, 0, 0)", "equivalent_wavevectors": 2, "frequency_cm-1": 19, "speed_km_per_s": 3.5, "lifetime_ps": 200, "percent_of_heat": 2.5}, {"branch": 3, "at": "q = (1/5, 1/11, 0)", "equivalent_wavevectors": 4, "frequency_cm-1": 29, "speed_km_per_s": 3.7, "lifetime_ps": 91, "percent_of_heat": 2.1}, {"branch": 3, "at": "q = (0, 1/11, 1/11)", "equivalent_wavevectors": 4, "frequency_cm-1": 29, "speed_km_per_s": 3.9, "lifetime_ps": 78, "percent_of_heat": 2.0}, {"branch": 3, "at": "q = (1/5, 1/11, −1/11)", "equivalent_wavevectors": 4, "frequency_cm-1": 30, "speed_km_per_s": 3.9, "lifetime_ps": 76, "percent_of_heat": 1.9}, {"branch": 1, "at": "q = (0, 0, 1/11)", "equivalent_wavevectors": 2, "frequency_cm-1": 10, "speed_km_per_s": 2.2, "lifetime_ps": 380, "percent_of_heat": 1.9}], "heat_capacity_weighted_anharmonic_linewidth_percent_of_frequency": 1.5, "cubic_forces_at_classical_thermal_displacements_percent_of_harmonic": 19, "four_phonon_percent_of_heat_carrying_phonons_scattering": 19, "tunnelling_percent_of_conductivity": 1}, "structure": {"cell": {"a": 13.642, "b": 6.202, "c": 6.239, "beta": 116.67}, "sites": [["Cd", "4c", 0.1316, 0, 0.8689], ["Sn", "4c", 0.1278, 0.4765, 0.3875], ["Sb", "2a", 0, 0.7406, 0], ["As", "2b", 0, 0.2362, 0.5], ["As", "4c", 0.2498, 0.7349, 0.7432]], "relaxed_in": "r²SCAN+rVV10", "starting_structure": "a calculated one from the Open Quantum Materials Database"}, "ground_state": {"method": "r²SCAN+rVV10", "program": "dft", "energy_above_hull_meV_per_atom": 11, "magnetic_order": "none"}, "notes_on_the_results": {"notes": ["In r²SCAN+rVV10 the crystal has no gap, or one of under 0.1 eV. Heat that electrons carry, which is most of a good metal's, is left out, and so is their scattering of phonons. In our test, InAs, InSb and black phosphorus, whose calculated gaps are under 0.1 eV, came within 13% of their measured conductivities. Cu, TiC and θ-TaN came within 15% of the lattice's part in published calculations that have that scattering, but W was 4 times as high. Al was about 2 to 3.5 times as high as published even without it. TiN, HfN, TaC and NbC, which were checked for their high values, were 4 to 9 times as high as published lattice parts.", "The conductivity would be 27% higher without four-phonon scattering, and 1% lower in the relaxation-time approximation.", "Our own correction for the longest sound waves, which phono3py's mesh samples poorly, gives 16% of the conductivity.", "Tunnelling isn't calculated again for the mean values without four-phonon scattering, with one isotope of each element and in grains, but is held at 0.07 W/(m K).", "By the fitted force constants, the lowest optical mode at Γ is 38 cm⁻¹, with 55% of its kinetic energy on Cd, 23% on As (18% on As2), 11% on Sn and 11% on Sb; and the lowest mode of the waves that double the cell, at q = (1/2, 1/2, 1/2), is 33 cm⁻¹, with 46% of its kinetic energy on Cd, 25% on Sb, 15% on As and 13% on Sn. Under 40 cm⁻¹ the fit can be off by tens of cm⁻¹, and can hide a weak instability.", "A separate calculation of its harmonic spectrum, by frozen waves, found no imaginary mode at its own wavevectors.", "The remaining notes are on the crystal's structure and ground state.", "The ground state's bands, in r²SCAN+rVV10, touch or overlap only slightly, and that functional can close a real gap."]}, "run_times": {"this_property": ["Drawing of randomly displaced supercells: 1 s on 4 vCPUs (AMD EPYC).", "r²SCAN+rVV10 single point, 182 runs: from 16 s (32 atoms, 16 k-points) to 2.0 min (40 atoms, 60 k-points) on 16 vCPUs, summing to 1.7 h.", "phono3py and FourPhonon, phonon Boltzmann transport with three-phonon scattering and randomly sampled four-phonon processes, after a fit of force constants to given forces (8 atoms, 1,210 three-phonon q-points): 11 min on 16 vCPUs (AMD EPYC).", "Together these used 30 vCPU-hours."]}}